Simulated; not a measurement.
{"formula": "Sr2Au3ZnIn4", "space_group": "P-4m2", "property": "Mössbauer parameters", "of": {"nucleus": "197Au"}, "method": {"name": "r²SCAN", "program": "dft", "known_error": "Those of linear gold(I) were 11 to 38% too small, and those of square-planar gold(III) up to 1.9 mm/s off, most of all where the measured one is near zero."}, "notes": ["Spin–orbit coupling is left out, which can move the gradients at and beside Au and In. In our tests it moved some heavy elements' by next to nothing, and Bi's in Bi₂Se₃ by over half.", "The line was fitted to shifts from −1.47 to +2.45 mm/s, so one outside that range may be further off."], "structure": {"cell": {"a": 4.618, "c": 11.572}, "sites": [["Sr", "2g", 0, 0.5, 0.2446], ["Au", "1a", 0, 0, 0], ["Au", "2g", 0, 0.5, 0.6382], ["Zn", "1b", 0.5, 0.5, 0], ["In", "1c", 0.5, 0.5, 0.5], ["In", "1d", 0, 0, 0.5], ["In", "2g", 0, 0.5, 0.8724]], "relaxed_in": "r²SCAN", "starting_structure": "a calculated one from the Alexandria database"}, "values": {"sites": {"Au1": {"isomer_shift_mm_per_s": null, "quadrupole_splitting_mm_per_s": -0.29, "Vzz_1e21_V_per_m2": -2.75, "asymmetry": 0, "Vzz_axis": "along c"}, "Au2": {"isomer_shift_mm_per_s": null, "quadrupole_splitting_mm_per_s": -0.41, "Vzz_1e21_V_per_m2": -3.74, "asymmetry": 0.38, "Vzz_axis": "along c (towards a neighbouring In)"}}}, "ground_state": {"method": "r²SCAN", "program": "dft", "energy_above_hull_meV_per_atom": 33, "magnetic_order": "none"}, "notes_on_the_results": {"notes": ["The parameters are for atoms at rest. Velocities are for the γ ray of 77.3 keV. The splitting has the sign of eQVzz, for the ground level's tabulated quadrupole moment Q of +547 mb (Stone, IAEA, INDC(NDS)-0833, 2021). A site's number counts its element's sites in the structure's order.", "At Au1 the isomer shift comes out as +3.37 mm/s.", "At Au2 the isomer shift comes out as +4.21 mm/s.", "By Löwdin's projections in the DFT code, Au1's d orbitals hold 9.67 electrons, and dxy + dx²−y² − (dxz + dyz)/2 − dz² is +0.01, with z along the axis of Vzz; Au2's d orbitals hold 9.64 electrons, and dxy + dx²−y² − (dxz + dyz)/2 − dz² is 0.00, with z along the axis of Vzz. These counts move charge from anions to cations, so they compare only between sites with like neighbours, and to about 0.03 electron. A positive imbalance makes Vzz more positive, but uneven p orbitals, which aren't counted, often outweigh it.", "The isomer shift is against a source in Pt, from the density at the nucleus by a straight line that is fitted to the measured shifts of 12 sites. It misses those by nearly a fifth of their range, so the shift isn't given as a value."]}, "run_times": {"this_property": ["r²SCAN single point with electric field gradients (10 atoms, 1,620 k-points): 2.5 min on 4 vCPUs (Intel Xeon).", "r²SCAN single point with electric field gradients on a coarser k-mesh as a check (10 atoms, 768 k-points): 71 s on 4 vCPUs (Intel Xeon).", "r²SCAN single point (10 atoms, 384 k-points): 53 s on 4 vCPUs (AMD EPYC).", "Together these used 18 vCPU-minutes."]}}